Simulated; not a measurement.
{"formula": "Cu4Au4Al3", "space_group": "I4/mmm", "property": "orbital make-up of the electronic states", "method": {"name": "r²SCAN, with Löwdin's projections of the states", "program": "our DFT code", "known_error": "In our tests on 61 crystals, our DFT code and VASP agreed within 0.05 eV on a centre and 1 point on a share nine times in ten, but another choice of orbitals often changes a share by 10 to 60% of itself, and typically moves a centre by 0.1 eV, or by 0.3 for an early metal's d and 0.7 for a metal's p."}, "notes": ["Our DFT code projects the states on free atoms' orbitals, made orthogonal by Löwdin's method, and our own script averages over energy, so counts and shares are approximate.", "A shell's centre is the mean energy of the middle 80% of its filled states, over all its element's atoms, and its marks are the means around their 10% and 90% points. Its count includes its share of the bonds, so a formally empty shell has one too.", "Energies are from the Fermi level, and states are counted down to −12 eV, or −17 for Al 3p. A shell may have gaps between its marks, so its centre is a mean and needn't be a level. Weight in a distant band can pull a mark far out, and the centre too.", "Densities of states are of both spins, and are converged to about 5%, except beside narrow peaks and in dips. Those at the Fermi level are averaged over about 0.1 eV, so beside a steep edge they take in its tail.", "These states are calculated without spin–orbit coupling, which would split Au 5d."], "caution": "Some of these results are doubtful; see the notes after them.", "values": {"filled_shells": {"Cu 3d": {"electrons_per_atom": 9.8, "centre_eV": -2.99, "lower_mark_eV": -4.7, "upper_mark_eV": -1.9}, "Au 5d": {"electrons_per_atom": 9.6, "centre_eV": -5.63, "lower_mark_eV": -7.1, "upper_mark_eV": -3.2}, "Al 3p": {"electrons_per_atom": 2.5, "centre_eV": -4.72, "lower_mark_eV": -8.6, "upper_mark_eV": -0.9}}, "states_at_the_fermi_level_per_eV_per_atom": 0.26, "mean_states_per_eV_per_atom_in_ranges_from_the_fermi_level": {"−1.5 to 0 eV": 0.32, "−0.3 to 0 eV": 0.27, "0 to 0.3 eV": 0.22, "0 to 1.5 eV": 0.22}, "shares_at_the_fermi_level_percent": {"Al 3p": 27, "Cu 3d": 11, "Au 5d": 9, "the rest": 53}, "states_at_the_fermi_level_per_eV_per_atom_of_its_element": {"Cu 3d": 0.08, "Au 5d": 0.063, "Al 3p": 0.25}}, "structure": {"cell": {"a": 3.217, "c": 30.595}, "sites": [["Cu", "4e", 0, 0, 0.0942], ["Cu", "4e", 0, 0, 0.2688], ["Au", "4e", 0, 0, 0.1817], ["Au", "4e", 0, 0, 0.4525], ["Al", "2a", 0, 0, 0], ["Al", "4e", 0, 0, 0.3636]], "relaxed_in": "r²SCAN", "starting_structure": "a calculated one from the Alexandria database"}, "ground_state": {"method": "r²SCAN", "program": "our DFT code", "energy_above_hull_meV_per_atom": 31, "magnetic_order": "none"}, "notes_on_the_results": {"notes": ["Within 1.5 eV of the Fermi level the density of states, per eV and atom and averaged over about 0.1 eV, is highest (0.41) at the lower end of that range. Within 1.5 eV of the Fermi level it is lowest (0.18) at +0.55 eV.", "The rest of the states lies in shells that aren't named, such as most elements' outer s, or in no orbital, as between the atoms. At the Fermi level it is so large that the named shells are a poor description. Most metals' empty p shells aren't projected on, so their neighbours' counts and shares take in part of that weight.", "The remaining notes are on the crystal's structure and ground state.", "The crystal's relaxation began in space group Immm with 11 atoms in the primitive cell, and ended within 0.03 Å of the higher symmetry of space group I4/mmm."]}, "run_times": {"this_property": ["Our DFT code, r²SCAN single point with density of states (11 atoms, 11×11×11 k-mesh, 21×21×21 k-mesh for the density of states): 68 s on 16 vCPUs (AMD EPYC)."]}}